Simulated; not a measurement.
{"formula": "Ni2CoTi3(PO4)6", "space_group": "P1", "property": "refractive index and optical absorption", "method": {"name": "r²SCAN+U by independent particles, moved to HSE06's gap, without excitons, local fields, phonons or spin–orbit coupling", "program": "dft", "known_error": "We have no test on magnets, and in our tests on 54 other crystals with direct gaps over 1.2 eV, it missed the refractive index measured below the gap by 3% on average."}, "notes": ["In a magnet one shift for all transitions is crude, and those within an ion's own shell, which colour many such crystals, are missing.", "The onsets share the error of HSE06's gap. In our tests on 44 magnetic insulators of 3d metals, HSE06 missed the measured gap, mostly an edge of absorption, by 0.7 eV on average, and was usually too wide.", "The remaining notes are on the crystal's structure and ground state.", "In our tests on oxides, the gap in r²SCAN with a U missed measured ones by 0.5 eV on average, and was about as often too wide as too narrow.", "r²SCAN+U can choose the wrong magnetic order, or give one to a crystal that really has none.", "With a U, an order of the d orbitals can distort a crystal far more than it really does."], "caution": "The crystal's structure or ground state is in some doubt; see the notes after the results.", "structure": {"cell": {"a": 8.396, "b": 8.404, "c": 8.407, "alpha": 61.21, "beta": 61.19, "gamma": 61.26}, "sites": [["Ni", "1a", 0, 0, 0], ["Ni", "1a", 0.5001, 0.4987, 0.4994], ["Co", "1a", 0.1414, 0.1375, 0.1374], ["Ti", "1a", 0.3531, 0.3523, 0.3525], ["Ti", "1a", 0.6435, 0.6422, 0.6434], ["Ti", "1a", 0.856, 0.8556, 0.855], ["P", "1a", 0.0459, 0.7449, 0.4539], ["P", "1a", 0.2445, 0.543, 0.9508], ["P", "1a", 0.4544, 0.0442, 0.7449], ["P", "1a", 0.5432, 0.9492, 0.2452], ["P", "1a", 0.7465, 0.4535, 0.0446], ["P", "1a", 0.9503, 0.2447, 0.5424], ["O", "1a", 0, 0.8132, 0.6162], ["O", "1a", 0.045, 0.8991, 0.261], ["O", "1a", 0.0863, 0.7431, 0.9424], ["O", "1a", 0.1155, 0.3126, 0.494], ["O", "1a", 0.1806, 0.3915, 0.9809], ["O", "1a", 0.2445, 0.5858, 0.4412], ["O", "1a", 0.2614, 0.0429, 0.8992], ["O", "1a", 0.3126, 0.4944, 0.1157], ["O", "1a", 0.3918, 0.977, 0.1822], ["O", "1a", 0.4066, 0.5701, 0.7524], ["O", "1a", 0.4417, 0.243, 0.586], ["O", "1a", 0.4934, 0.1151, 0.3124], ["O", "1a", 0.5188, 0.8895, 0.6592], ["O", "1a", 0.5713, 0.7511, 0.4069], ["O", "1a", 0.5877, 0.4399, 0.2435], ["O", "1a", 0.6168, 0.9987, 0.8129], ["O", "1a", 0.6601, 0.5177, 0.8902], ["O", "1a", 0.7429, 0.9424, 0.086], ["O", "1a", 0.7516, 0.4062, 0.5712], ["O", "1a", 0.8136, 0.6168, 0.9985], ["O", "1a", 0.8907, 0.6592, 0.5186], ["O", "1a", 0.9016, 0.2614, 0.0422], ["O", "1a", 0.9425, 0.086, 0.7424], ["O", "1a", 0.9798, 0.1825, 0.3903]], "relaxed_in": "r²SCAN+U (U = 2.4 eV on Ni, 2.3 eV on Co and 1.4 eV on Ti)", "starting_structure": "a calculated one from the Materials Project"}, "values": {"refractive_index_at_long_wavelengths": 1.86, "electronic_permittivity": 3.45, "refractive_index_at_589_nm": 1.92, "refractive_index_at_589_nm_by_polarisation": {"at 55° from a": 1.91, "at 54° from b": 1.91, "at 34° from c": 1.94}, "birefringence_at_long_wavelengths": 0.026, "birefringence_at_589_nm": 0.033, "abbe_number": null, "onset_of_direct_absorption_at_1_per_μm_eV": 2.64, "onset_above_band_gap_eV": 0.21, "onset_of_direct_absorption_at_10_per_μm_eV": 4.22, "direct_absorption_at_589_nm_per_μm": 0, "efficiency_of_an_ideal_solar_cell_0.5_μm_thick_by_direct_absorption_percent": 7.0}, "ground_state": {"method": "r²SCAN+U", "program": "dft", "energy_above_hull_meV_per_atom": 28, "magnetic_order": "ferrimagnetic", "kind_of_order_is_decided_in_this_method": false}, "notes_on_the_results": {"notes": ["Every transition is moved up by 0.76 eV, which makes the least direct gap 2.46 eV, as in HSE06. The band gap in HSE06 is 2.43 eV, and without phonons nothing is absorbed between the two.", "The transition across r²SCAN+U's least direct gap, at Γ, is forbidden or nearly so: its Kane energy 2|p|²/m is under 0.01 eV. The first transition at that point whose mean Kane energy is 1 eV or more lies 2.78 eV higher.", "Some polarisation reaches 1 per μm at 2.61 eV, and at 2.70 eV all of them do, a spread of 0.08 eV. The first polarisation lies at 8° from c and the last at 31° from b, 85° apart.", "Up to 9 eV, the mean ε₂, smoothed by 0.1 eV, has peaks of 0.28 at 2.9 eV, 3.0 at 5.1 eV, 1.9 at 6.8 eV and 2.0 at 8.0 eV.", "The mean index rises by 0.0677 from 656 to 486 nm, for an Abbe number of 13.6, which doesn't count, since the crystal absorbs at or near those wavelengths.", "Sunlight (AM1.5G) offers 7.1 mA/cm² above the band gap of 2.43 eV, of which a film 500 nm thick on a mirror, with no reflection at its front, absorbs 3.6. With only the radiative loss of a perfect absorber with that gap, a film's efficiency would be 7.0%.", "The remaining notes are on the crystal's structure and ground state.", "The crystal's structure is within 0.1 Å of space group R3.", "The crystal's relaxation began in space group R3 with 36 atoms in the primitive cell, and didn't keep that symmetry.", "The magnetic order is undecided, since the lowest states are too close to rank with confidence."]}, "run_times": {"this_property": ["HSE06 single point with band energies (36 atoms, 3×3×3 k-mesh, bands at 7 k-points, spin-polarised): 1.8 min on 32 vCPUs (AMD EPYC).", "r²SCAN+U single point with independent-particle optics (36 atoms, 120 k-points, 60-point k-mesh for the optics, 260 bands, k·p interpolation between the k-points, spin-polarised): 4.5 min on 16 vCPUs (AMD EPYC).", "r²SCAN+U single point with independent-particle optics (36 atoms, 120 k-points, 1 k-point for the optics, 79 empty bands, spin-polarised): 7.6 min on 16 vCPUs (AMD EPYC).", "Together these used 4.2 vCPU-hours."]}}